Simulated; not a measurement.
{"material": "perovskite SrZrO₃ with 2 Y for Zr and 1 O vacancy in 8 formula units, in the lowest arrangement found, stress-free", "wanted": "its permittivity, soft modes and gap, as a capacitor's dielectric", "series": ["perovskite SrMO₃ with 2 Y for M and 1 O vacancy in 8 formula units, in the lowest arrangement found, stress-free: M changes", "perovskite AZrO₃ with 2 Y for Zr and 1 O vacancy in 8 formula units, in the lowest arrangement found, stress-free: A changes", "perovskite SrZrO₃ with 2 M for Zr and 1 O vacancy in 8 formula units, in the lowest arrangement found, stress-free: M changes"], "method": "Plane-wave PAW DFT in VASP 6.6.1 (a patched build, r10), at 0 K and without spin, in a neutral periodic cell, Sr₈Zr₆Y₂O₂₃. It has a cutoff of 600 eV, mostly the GW potentials, a correction for Pulay stress, and 8 k-points, moved a quarter of a step off Γ. The learned potential PET-MAD relaxed all 11 distinct arrangements of the added and missing atoms. It then searched for distortions from 188 shaken starts, and PBEsol relaxed its lowest 6 minima and went on from the lowest. The arrangements had two searches, of which the second and longer favoured symmetric ones, and replaced the first only if PBEsol put it 3 meV per formula unit lower. As the cell repeats, its added Y atoms form endless rows of sites under 4 Å apart. Each functional relaxed the atoms and the lattice itself, and went on downhill wherever a vibration at Γ was unstable, alone or with a strain, whose stiffness was taken from the learned potential. So only distortions with this cell's period were tried. Force constants are by central differences: along all 114 directions in PBEsol, and along the soft and polar ones (19 in r²SCAN+rVV10 and 19 in the LDA) in the others, with PBEsol's between the rest. Optical permittivities and Born charges are by perturbation theory, which VASP doesn't have for meta-GGAs. So each permittivity that is labelled r²SCAN+rVV10 has that functional's structure and forces, but PBEsol's optical part and Born charges on that structure. For fields of 1 MV/cm, the atoms are relaxed at fixed strain under the field's forces on their zero-field Born charges, with the symmetry that the field leaves. Gaps are on a finer mesh through Γ. A hybrid's is for the r²SCAN+rVV10 structure, as PBEsol's gap there plus the hybrid's change from it on a coarse mesh. The dielectric-dependent hybrid is PBE0 with its share of exact exchange set to 1 over PBEsol's mean optical permittivity there.", "definitions": "Permittivities are relative and at fixed strain, for one domain with classical ions at 0 K, and have no part from moving walls, hopping defects or carriers. a, b and c are the conventional axes of the ideal perovskite structure, as this cell deforms them. Where it shears them, values along a, b and c are along the three perpendicular directions that lie nearest to them. A mean is a third of the trace. A numerical range is for every force constant being 0.1 eV/Å² stiffer or softer, and a permittivity is given as over a value where a direction that carries a dipole is too flat to resolve. The permittivity between two fields is the change in electric displacement over the change in field, each applied to the relaxed cell. An axis's soft mode is the lowest transverse vibration that gives at least a tenth of the ions' permittivity along it, or else the one that gives most. Where several give about a tenth, a slight change in the forces can change which that is. A negative frequency is an imaginary one. A polar distortion is one that allows a polarisation which the ions on their ideal sites wouldn't, and may be only a dopant's off-centring. Shifts are from the nearest ideal sites, less the anions' mean shift. Their polarisation has no part from the electrons, and includes that of the atoms that move around a dopant or vacancy, which isn't ferroelectricity. Space groups hold within 0.012 Å, and coordinations are Hoppe's effective ones. A cell's framework is the bonds of the cations on Zr's sites, up to 1.3 times each one's mean length. The cell counts as its phase while it keeps most of the ideal framework's bonds, gains few others, and keeps roughly its shape, so it may be tilted, distorted, or rebuilt around a dopant.", "known_errors": ["Against measurements, where the first method is judged by marks that were set beforehand. In these checks alone, a cell with any polar distortion counts as having a 1/ε of 0, since none of the measured crystals is ferroelectric.", "1/ε of zirconates, hafnates, scandates and like perovskites at room temperature, in r²SCAN+rVV10, PBEsol and the LDA: 22 values are off by a mean 10%, 13% and 11%, or with signs −2.5%, −8% and −2.3% (mark 20%). That passes.", "1/ε between undoped oxides or their axes, in r²SCAN+rVV10, PBEsol and the LDA: 20 changes are off by 23%, 24% and 26% of their mean size (mark 50%); the sign is right in 20, 20 and 20 of 20 (mark 80%). That passes. Scored again afterwards, with each polar cell's own permittivity: 20 changes are off by 24%, 26% and 26% of their mean size; the sign is right in 20, 19 and 20 of 20.", "1/ε with doping or alloying, in rutile, perovskites and MgO, where Al in rutile has only a sign, in r²SCAN+rVV10, PBEsol and the LDA: 7 changes are off by 132%, 122% and 136% of their mean size (mark 50%); the sign is right in 8, 5 and 7 of 10 (mark 80%). That misses. Scored again afterwards, with each polar cell's own permittivity: 7 changes are off by 62%, 72% and 63% of their mean size; the sign is right in 8, 6 and 7 of 10.", "The permittivity in a field has no check against measurements for such oxides.", "Undoped oxides' soft modes at room temperature, in r²SCAN+rVV10, PBEsol and the LDA: 11 values are off by a mean 17%, 27% and 15%, or with signs −14%, −27% and −9% (mark 15%). That misses.", "Undoped oxides' lattice constants at room temperature, in r²SCAN+rVV10, PBEsol and the LDA: 12 values are off by a mean 0.2%, 0.3% and 1.2%, or with signs −0.2%, −0.3% and −1.2% (mark 0.5%). That passes.", "Undoped oxides' optical permittivity, which for the first method is PBEsol's on its structure, in r²SCAN+rVV10, PBEsol and the LDA: 7 values are off by a mean 15%, 16% and 15%, or with signs 15%, 16% and 15% (mark 10%). That misses.", "Undoped oxides' gaps, mostly optical ones, in HSE06, the dielectric-dependent hybrid, r²SCAN+rVV10, PBEsol and the LDA: 18 values are off by a mean 8%, 6%, 29%, 42% and 40%, or with signs −2.6%, 3.0%, −29%, −42% and −40% (mark 10%); 11 changes are off by 38%, 20%, 38%, 48% and 43% of their mean size (mark 50%); the sign is right in 10, 11, 10, 9 and 10 of 11 (mark 80%). That passes.", "A ferroelectric cell's permittivity is that of one frozen domain. So a dopant or strain that makes it more polar can lower it here, and yet raise it at room temperature, by bringing the Curie point nearer. No such permittivity has a check against measurements.", "A finer k-mesh moved a soft mode's force constant by up to 0.1 eV/Å² in rutile, anatase and SrTiO₃, which is about 3% of a permittivity of 100, and 30% of one of 1,000. Equivalent axes can differ by as much. Four cases were repeated whole on finer meshes, which moved their gaps by under 1%.", "In the first 63 repeats in Quantum ESPRESSO, with other potentials, PBEsol's 1/ε differed by a median 3%. Soft crystals differed more: KTaO₃'s permittivity was about 330 here and 2,500 there, and BaO's 109 and 75.", "A doped cell is one arrangement, and not an average over them. So the arrangement, and the cell's shape, can decide the sign of a change, and of a trend with the share.", "The learned potential slightly favours polar forms. Of the first 135 cells that were searched again from another seed, two ended lower, by 1 and 4 meV per formula unit. "], "doubts": ["Some of these results are doubtful; see the notes after them."], "static_permittivity_along_a_b_c": {"r²SCAN+rVV10": [38.5, 28.0, 28.6], "PBEsol": [44.8, 29.4, 31.1], "LDA": [38.5, 26.4, 27.8]}, "mean_static_permittivity": {"r²SCAN+rVV10": 31.7, "PBEsol": 35.1, "LDA": 30.9}, "principal_static_permittivities": {"r²SCAN+rVV10": [26.9, 29.7, 38.5], "PBEsol": [28.7, 31.8, 44.8], "LDA": [25.8, 28.4, 38.5]}, "optical_permittivity_along_a_b_c": {"PBEsol on the r²SCAN+rVV10 structure": [4.52, 4.47, 4.47], "PBEsol": [4.51, 4.47, 4.46], "LDA": [4.52, 4.48, 4.47]}, "along a (the most polarisable axis in PBEsol)": {"static_permittivity's_numerical_range": {"r²SCAN+rVV10": [36.3, 42.4], "PBEsol": [41.3, 50.9], "LDA": [35.8, 42.8]}, "permittivity_between_fields_of_±1_MV_per_cm": {"r²SCAN+rVV10": 38.4, "PBEsol": 44.1, "LDA": 38.4}, "polarisation_gained_in_each_field_uC_per_cm2": {"r²SCAN+rVV10": [3.31, 3.31], "PBEsol": [3.82, 3.82], "LDA": [3.31, 3.31]}, "energy_stored_in_each_field_J_per_cm3": {"r²SCAN+rVV10": [1.65, 1.65], "PBEsol": [1.9, 1.9], "LDA": [1.66, 1.66]}}, "soft_mode_along_a_b_c_per_cm": {"r²SCAN+rVV10": [68, 216, 68], "PBEsol": [61, 209, 64], "LDA": [63, 217, 66]}, "its_share_of_the_ions'_permittivity": {"r²SCAN+rVV10": [0.19, 0.26, 0.1], "PBEsol": [0.21, 0.22, 0.14], "LDA": [0.2, 0.21, 0.14]}, "the_cell's_lowest_and_highest_optical_vibration_per_cm": {"PBEsol": [24, 758]}, "gap_eV": {"r²SCAN+rVV10": 3.11, "PBEsol": 2.85, "LDA": 2.82, "HSE06": 4.26, "dielectric-dependent hybrid": 4.76}, "dielectric-dependent_hybrid's_share_of_exact_exchange": 0.223, "space_group": {"r²SCAN+rVV10": "Pm, with a polar distortion", "PBEsol": "Pm, with a polar distortion", "LDA": "Pm, with a polar distortion"}, "a_b_c_A": {"r²SCAN+rVV10": [4.111, 4.14, 4.15], "PBEsol": [4.102, 4.128, 4.137], "LDA": [4.063, 4.093, 4.102]}, "angles_deg": {"r²SCAN+rVV10": [89.4, 90.0, 90.0], "PBEsol": [89.3, 90.0, 90.0], "LDA": [89.2, 90.0, 90.0]}, "volume_per_formula_unit_A3": {"r²SCAN+rVV10": 70.61, "PBEsol": 70.05, "LDA": 68.22}, "mean_polar_shift_of_Zr_along_a_b_c_A": {"r²SCAN+rVV10": [0.0, -0.025, 0.029], "PBEsol": [0.0, -0.025, 0.03], "LDA": [0.0, -0.026, 0.029]}, "polarisation_of_the_ions'_shifts_by_formal_charges_uC_per_cm2": {"r²SCAN+rVV10": 3.3, "PBEsol": 3.4, "LDA": 3.5}, "mean_angle_at_the_anions_that_join_octahedra_deg": {"r²SCAN+rVV10": 153.8, "PBEsol": 153.2, "LDA": 152.4}, "what_explains_them_in_r²SCAN+rVV10": {"by_element": {"Sr": {"mean_bond_A": 2.65, "shortest_bond_A": 2.428, "coordination": 7.1, "largest_shift_A": 0.32, "mean_PBEsol_born_charge_along_a_b_c_e": [2.5, 2.44, 2.46]}, "Zr": {"mean_bond_A": 2.104, "shortest_bond_A": 2.081, "coordination": 6.0, "largest_shift_A": 0.04, "mean_PBEsol_born_charge_along_a_b_c_e": [5.89, 5.7, 5.62]}, "Y": {"mean_bond_A": 2.167, "shortest_bond_A": 2.062, "coordination": 4.9, "largest_shift_A": 0.12, "mean_PBEsol_born_charge_along_a_b_c_e": [2.92, 4.36, 4.41]}, "O": {"largest_shift_A": 0.73, "mean_PBEsol_born_charge_along_a_b_c_e": [-2.66, -2.71, -2.71]}}, "framework's_bonds": {"ideal": 46, "lost": 0, "new": 0}, "cations_on_the_sites_beside_each_anion_vacancy": ["Y Y"], "valence_edge": {"over_the_mean_potential_at_the_oxygen_cores_eV": 121.59, "elements'_shares": {"O": 0.89, "Y": 0.07}}, "conduction_edge": {"over_the_mean_potential_at_the_oxygen_cores_eV": 124.7, "elements'_shares": {"Y": 0.49, "Sr": 0.26, "O": 0.24}}}, "changes": {"from": "perovskite SrZrO₃, stress-free", "1000 over the mean static permittivity": {"r²SCAN+rVV10": 2.4, "PBEsol": 1.7, "LDA": 1.9, "methods_agree_on_the_sign": "yes"}, "the permittivity between fields of ±1 MV/cm along the most polarisable axis": {"r²SCAN+rVV10": 2.5, "PBEsol": 4.7, "LDA": 3.3, "methods_agree_on_the_sign": "yes"}, "the gap, in eV": {"r²SCAN+rVV10": -1.19, "PBEsol": -0.91, "LDA": -0.98, "HSE06": -1.09, "dielectric-dependent hybrid": -1.01, "methods_agree_on_the_sign": "yes"}}, "r²SCAN+rVV10_structure": {"cell_A": [[8.221, 0.0, 0.0], [0.0, 8.28, 0.046], [0.0, 0.046, 8.299]], "fractional_positions": {"Sr": "0.0000 0.0142 0.0175; 0.0000 0.0056 0.5170; 0.0000 0.5100 0.0274; 0.0000 0.5320 0.5030; 0.5000 0.9621 0.0035; 0.5000 0.9789 0.4735; 0.5000 0.5019 0.9928; 0.5000 0.4797 0.4822", "Zr": "0.2525 0.2473 0.2524; 0.2488 0.7474 0.2527; 0.2520 0.7485 0.7526; 0.7475 0.2473 0.2524; 0.7512 0.7474 0.2527; 0.7480 0.7485 0.7526", "Y": "0.2366 0.2549 0.7445; 0.7634 0.2549 0.7445", "O": "0.2143 0.2862 0.0071; 0.0000 0.2008 0.2813; 0.2878 0.9959 0.2188; 0.3135 0.2132 0.4940; 0.0000 0.2886 0.6688; 0.2092 0.9929 0.7918; 0.2871 0.7172 0.0052; 0.0000 0.7736 0.2106; 0.2128 0.4989 0.2878; 0.2131 0.7816 0.5018; 0.0000 0.6919 0.7765; 0.3171 0.5075 0.7243; 0.7857 0.2862 0.0071; 0.5000 0.2938 0.2103; 0.7122 0.9959 0.2188; 0.6865 0.2132 0.4940; 0.7908 0.9929 0.7918; 0.7129 0.7172 0.0052; 0.5000 0.7202 0.2878; 0.7872 0.4989 0.2878; 0.7869 0.7816 0.5018; 0.5000 0.8136 0.7317; 0.6829 0.5075 0.7243"}}, "notes_on_the_results": {"doubts": ["In r²SCAN+rVV10, PBEsol and the LDA the cell is polar, so its permittivity may be a frozen ferroelectric's, and far from that at room temperature."]}, "run_times": ["a search with the learned potential PET-MAD (39 atoms): 538 s on 16 vCPUs (AMD EPYC).", "a search with the learned potential PET-MAD (39 atoms): 247 s on 32 vCPUs (Intel Xeon).", "PBEsol relaxation in VASP, 7 runs (39 atoms): 259 to 640 s each on 32 vCPUs (AMD EPYC, Intel Xeon).", "PBEsol forces on displaced atoms in VASP, 8 runs (39 atoms): 1,059 to 1,920 s each on 32 vCPUs (AMD EPYC, Intel Xeon).", "r²SCAN+rVV10 relaxation in VASP (39 atoms): 1,262 s on 32 vCPUs (Intel Xeon).", "PBEsol permittivity and Born charges by perturbation theory in VASP, 2 runs (39 atoms): 1,528 to 2,520 s each on 32 vCPUs (Intel Xeon).", "r²SCAN+rVV10 forces on displaced atoms in VASP, 5 runs (39 atoms): 847 to 1,298 s each on 32 vCPUs (AMD EPYC, Intel Xeon).", "r²SCAN+rVV10 relaxation under constant forces in VASP, 2 runs (39 atoms): 435 to 1,423 s each on 32 vCPUs (Intel Xeon).", "r²SCAN+rVV10 levels on a fine mesh in VASP (39 atoms): 799 s on 32 vCPUs (Intel Xeon).", "PBEsol relaxation under constant forces in VASP (39 atoms): 798 s on 32 vCPUs (AMD EPYC).", "PBEsol levels on a fine mesh in VASP, 2 runs (39 atoms): 439 to 691 s each on 32 vCPUs (Intel Xeon).", "LDA relaxation in VASP (39 atoms): 434 s on 32 vCPUs (AMD EPYC).", "LDA forces on displaced atoms in VASP, 2 runs (39 atoms): 679 to 1,096 s each on 32 vCPUs (AMD EPYC, Intel Xeon).", "LDA permittivity and Born charges by perturbation theory in VASP (39 atoms): 1,704 s on 32 vCPUs (AMD EPYC).", "LDA relaxation under constant forces in VASP (39 atoms): 560 s on 32 vCPUs (AMD EPYC).", "LDA levels on a fine mesh in VASP (39 atoms): 584 s on 32 vCPUs (Intel Xeon).", "HSE06 single point in VASP (39 atoms): 789 s on 32 vCPUs (Intel Xeon).", "dielectric-dependent hybrid single point in VASP (39 atoms): 1,203 s on 32 vCPUs (AMD EPYC)."]}